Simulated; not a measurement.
{"formula": "LiTl2ScF6", "space_group": "Fm-3m", "property": "orbital make-up of the electronic states", "method": {"name": "r²SCAN, with Löwdin's projections of the states", "program": "our DFT code", "known_error": "In our tests on 61 crystals, our DFT code and VASP agreed within 0.05 eV on a centre and 1 point on a share nine times in ten, but another choice of orbitals often changes a share by 10 to 60% of itself, and typically moves a centre by 0.1 eV, or by 0.3 for an early metal's d and 0.7 for a metal's p."}, "notes": ["Our DFT code projects the states on free atoms' orbitals, made orthogonal by Löwdin's method, and our own script averages over energy, so counts and shares are approximate.", "A shell's centre is the mean energy of the middle 80% of its filled states, over all its element's atoms, and its marks are the means around their 10% and 90% points. Its count includes its share of the bonds, so a formally empty shell has one too.", "What a shell has below the lowest energy that is counted, as in the 2s bands of N, O and F, is left out, so its count can be short.", "Energies are from the valence-band top, and states are counted down to −12 eV, or −17 for Tl 6s. A shell may have gaps between its marks, so its centre is a mean and needn't be a level. Weight in a distant band can pull a mark far out, and the centre too.", "The shares of the highest filled and the lowest empty state are means over any states that are degenerate with them. Those within 0.3 eV can differ, since a flatter band nearby can outweigh that state.", "The rest of the states lies in shells that aren't named, such as most elements' outer s, or in no orbital, as between the atoms. Most metals' empty p shells aren't projected on, so their neighbours' counts and shares take in part of that weight.", "The d shell of Sc is wide enough to take in part of the neighbours' states, so its weight in the filled states can be too high.", "These states are calculated without spin–orbit coupling, which would split Tl 6p.", "The remaining notes are on the crystal's structure and ground state.", "The gap of a halide in r²SCAN is typically 25 to 35% too narrow, by our tests.", "With spin–orbit coupling a gap in r²SCAN is usually too narrow, so it needn't be nearer the real one than the gap without."], "values": {"filled_shells": {"Tl 6s": {"electrons_per_atom": 1.9, "centre_eV": -1.69, "lower_mark_eV": -4.5, "upper_mark_eV": -0.1}, "Tl 6p": {"electrons_per_atom": 0.4, "centre_eV": -3.24, "lower_mark_eV": -4.3, "upper_mark_eV": -1.8}, "Sc 3d": {"electrons_per_atom": 1.0, "centre_eV": -3.66, "lower_mark_eV": -4.5, "upper_mark_eV": -2.8}, "F 2p": {"electrons_per_atom": 5.6, "centre_eV": -2.8, "lower_mark_eV": -4.0, "upper_mark_eV": -1.8}}, "shares_within_0.3_eV_of_the_valence_band_top_percent": {"Tl 6s": 60, "F 2p": 38, "Tl 6p": 1, "the rest": 1}, "shares_within_0.3_eV_of_the_conduction_band_bottom_percent": {"Tl 6p": 78, "Sc 3d": 4, "F 2p": 3, "the rest": 14}, "shares_of_the_highest_filled_state_percent": {"Tl 6s": 53, "F 2p": 46, "the rest": 1}, "shares_of_the_lowest_empty_state_percent": {"Tl 6p": 79, "Sc 3d": 4, "F 2p": 2, "the rest": 15}}, "structure": {"cell": {"a": 8.334}, "sites": [["Li", "4a", 0, 0, 0], ["Tl", "8c", 0.25, 0.25, 0.25], ["Sc", "4b", 0.5, 0.5, 0.5], ["F", "24e", 0.2563, 0, 0]], "relaxed_in": "r²SCAN", "starting_structure": "a calculated one from the Alexandria database"}, "ground_state": {"method": "r²SCAN", "program": "our DFT code", "energy_above_hull_meV_per_atom": 0, "magnetic_order": "none"}, "run_times": {"this_property": ["Our DFT code, r²SCAN single point with density of states (10 atoms, 5×5×5 k-mesh, 12×12×12 k-mesh for the density of states): 6 s on 16 vCPUs (Intel Xeon)."]}}